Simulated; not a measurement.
{"formula": "Al3BC", "space_group": "P6_3/mmc", "property": "quasiparticle band gap", "method": {"name": "G₀W₀ from r²SCAN, without phonons or spin–orbit coupling", "program": "dft", "known_error": "In our tests on 44 semiconductors without heavy atoms, none an oxide, G₀W₀ from r²SCAN missed the measured band gap by 0.15 eV on average, and was more often too wide."}, "notes": ["The DFT code gives the quasiparticle levels, and our own scripts extrapolate them in plane waves and k-points and interpolate them onto a denser mesh of k-points."], "caution": "The crystal's structure or ground state is in some doubt; see the notes after the results.", "structure": {"cell": {"a": 3.486, "c": 11.474}, "sites": [["Al", "2b", 0, 0, 0.25], ["Al", "4f", "1/3", "2/3", 0.0757], ["B", "2a", 0, 0, 0], ["C", "2c", "1/3", "2/3", 0.25]], "relaxed_in": "r²SCAN", "starting_structure": "a calculated one from the Materials Project"}, "values": {"band_gap_eV": 1.08, "gap_type": "indirect", "valence_top_at": "Γ", "conduction_bottom_at": "M", "least_direct_gap_eV": 2.37, "least_direct_gap_at": "Γ", "numerical_error_eV": 0.07, "quasiparticle_weight_at_valence_top": 0.78, "quasiparticle_weight_at_conduction_bottom": 0.8, "gap_between_the_same_states_in_r²SCAN_eV": 0.7, "gap_between_the_same_states_with_bare_exchange_eV": 5.6}, "ground_state": {"method": "r²SCAN", "program": "dft", "energy_above_hull_meV_per_atom": 8, "band_gap_eV": 0.7, "magnetic_order": "none"}, "notes_on_the_results": {"notes": ["On 147 k-points, with the screening and the empty bands cut off at 100 eV, G₀W₀'s gap is an unconverged 0.94 eV. Extrapolating the mesh, from 72 and 147 points, changes that by 0.00 eV. Extrapolating the basis, by runs with harder PAW files and cutoffs of up to 260 eV on a coarser mesh, and by a remainder that is fitted to higher cutoffs in small cells, changes it by +0.14 eV. The numerical error is about ±0.07 eV, mostly from the basis.", "The remaining notes are on the crystal's structure and ground state.", "The crystal lies 8 meV per atom above another structure of this formula, one from our own calculations in space group Pnma."]}, "run_times": {"this_property": ["G₀W₀@r²SCAN quasiparticle energies with their ground state, 6 runs (10 atoms): from 7 s (16 k-points, 290 bands, 100 eV screening cutoff) to 62 s (16 k-points, 1,190 bands, 260 eV screening cutoff) on 4 vCPUs (Intel Xeon), summing to 2.9 min.", "r²SCAN single point with band energies (10 atoms, 243 k-points, bands at 27 k-points): 5 s on 4 vCPUs (Intel Xeon).", "Together these used 12 vCPU-minutes."]}}